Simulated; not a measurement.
{"formula": "Pd3Cu2In", "space_group": "Cmmm", "property": "optical response and colour of a metal", "method": {"name": "r²SCAN", "program": "dft", "known_error": "In our tests on 21 metals, its reflectance near 633 nm missed the measured one by 4 percentage points in the median, but by 19 to 28 in copper, TiN and AuAl₂, and in an earlier test by 38 in VN."}, "notes": ["The spectrum is that of independent particles, without local fields or spin–orbit coupling. The free electrons' damping isn't calculated, but taken as 0.1 eV. The transitions between bands are smeared by 0.1 eV, and their lifetimes, which would smooth peaks and dips, are left out.", "A reflectance is a flat surface's at normal incidence, and the colour is that of its mirror reflection in daylight. They and ε are means over polarisations. The film is free-standing and has that mean ε, and the sunlight is AM1.5G. The sphere is far smaller than the wavelength, and a value for a range is a mean over photon energy.", "r²SCAN puts the filled d bands of Cu too high, so any transitions from them begin too low, in a true metal by some tenths of an eV.", "The lowest plasmon is taken as the first energy at which ε₁ rises through zero with an ε₂ under 2, or under 5 if that zero is sharp."], "values": {"unscreened_plasma_energy_of_free_electrons_eV": 5.94, "least_unscreened_plasma_energy_over_polarisations_eV": 5.13, "polarisation_of_plasmon_and_onset": "along c", "lowest_plasmon_eV": null, "interband_onset_eV": null, "reflectance_percent": {"450 nm": 55, "550 nm": 60, "633 nm": 60, "650 nm": 61}, "permittivity_at_633_nm": {"ε1": -6.8, "ε2": 17}, "interband_ε2": {"0.5 eV": 34, "0.75 eV": 20, "1 eV": 21, "1.25 eV": 21, "1.5 eV": 19, "2 eV": 16, "3 eV": 9.0, "5 eV": 5.4}, "plasmonic_quality_−ε1/ε2_at_633_nm": 0.41, "colour_CIELAB": {"L*": 81, "a*": -1, "b*": 4, "C*": 4}, "sunlight_absorbed_by_an_opaque_piece_percent": 34, "daylight_through_a_10_nm_film_percent": 28, "width_of_hyperbolic_range_eV": 0.0, "absorption_of_a_small_sphere_in_water_um2_per_um3": {"400 to 700 nm": 21, "700 to 1350 nm": 5.4}, "mean_interband_ε2_from_800_to_2500_nm": 22}, "structure": {"cell": {"a": 4.175, "b": 12.509, "c": 6.683}, "sites": [["Pd", "4k", 0, 0, 0.2264], ["Pd", "8n", 0, 0.3346, 0.2365], ["Cu", "2b", 0.5, 0, 0], ["Cu", "2c", 0.5, 0, 0.5], ["Cu", "4i", 0, 0.1693, 0], ["In", "4j", 0, 0.1569, 0.5]], "relaxed_in": "r²SCAN", "starting_structure": "a calculated one from the Alexandria database"}, "ground_state": {"method": "r²SCAN", "program": "dft", "energy_above_hull_meV_per_atom": 19, "magnetic_order": "none"}, "notes_on_the_results": {"notes": ["The free electrons' plasma energy is 5.94 eV (5.5 along a, 5.1 along b and 7.0 along c). The plasmon is given for light polarised along c, where the crystal conducts best. That polarisation's ε₁ first rises through zero at 4.39 eV, but with an ε₂ of 5.8 that is too damped to count as a plasmon. That polarisation has no plasmon up to 24 eV.", "For light polarised along c, the ε₂ of the transitions between bands is already over 1 at 0.3 eV, the lowest energy that is looked at, so no onset is given.", "At 633 nm, depending on the polarisation, it reflects 58% along a, 59% along b and 64% along c, a contrast of 6 points.", "The absorption of a small sphere of it in water has no strong, clear peak between 0.5 and 5 eV, but rises to 66 μm² per μm³ by 5 eV. The sphere's plasmon needs ε₁ near −3.5 and a small ε₂.", "From 5.78 eV to 7.27 eV, ε₁ is negative for one polarisation and positive for another, and that is the widest of several such stretches. But to count as hyperbolic it has to be larger in size than ε₂ in both, and no such range is 0.05 eV wide. Within that stretch it comes nearest at 6.52 eV, where ε is 0.38 + 4.4i along a, 0.14 + 4.5i along b and −0.35 + 4.2i along c."]}, "run_times": {"this_property": ["r²SCAN single point with independent-particle optics (12 atoms, 384 k-points, 191 bands, k·p interpolation between the k-points): 3.5 min on 4 vCPUs (AMD EPYC)."]}}